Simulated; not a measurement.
{"formula": "Ba3TiO5", "space_group": "I4/mcm", "property": "elastic stiffness", "method": {"name": "r²SCAN, from the stresses under strains of about 1% with the atoms relaxed, at 0 K", "program": "dft", "known_error": "In our tests of r²SCAN on semiconductors and insulators without moments, the bulk modulus was typically 6% from the measured one (167 crystals), and the shear modulus 4%, mostly too high (57)."}, "notes": ["The constants are the independent ones, in Voigt's notation, with x along a and y in the plane of a and b.", "The first three moduli are a polycrystal's, as Hill's means of Reuss's and Voigt's bounds, and they give the sound speeds and the Debye temperature. The hydrostatic bulk modulus is a single crystal's, in the limit of zero pressure. The minimum conductivity is Cahill's estimate of what vibrations alone would carry in the same solid fully disordered, at high temperature, and isn't the crystal's.", "An elastically stable crystal can still have unstable vibrations.", "The remaining notes are on the crystal's structure and ground state.", "In a wide-gap oxide of Ti, V, Nb, Ta, Mo or W, the gap in r²SCAN is typically 0 to 15% below the measured edge of absorption, by our tests."], "structure": {"cell": {"a": 7.31, "c": 11.894}, "sites": [["Ba", "4a", 0, 0, 0.25], ["Ba", "8h", 0.1799, 0.6799, 0], ["Ti", "4b", 0, 0.5, 0.25], ["O", "4c", 0, 0, 0], ["O", "16l", 0.1391, 0.6391, 0.3427]], "relaxed_in": "r²SCAN", "starting_structure": "a calculated one from the Materials Project"}, "values": {"bulk_modulus_GPa": 75.4, "shear_modulus_GPa": 38.1, "young_modulus_GPa": 97.8, "poisson_ratio": 0.28, "elastically_stable": true, "elastic_constants_GPa": {"C11": 115, "C12": 40.8, "C13": 60.9, "C33": 130, "C44": 48.1, "C66": 32.6}, "density_g_per_cm3": 5.64, "hydrostatic_bulk_modulus_GPa": 74.7, "bulk_modulus_bounds_GPa": [74.7, 76.2], "shear_modulus_bounds_GPa": [37.2, 39.0], "universal_anisotropy_index": 0.26, "bulk_over_shear_modulus": 1.98, "young_moduli_along_x_y_z_GPa": [85.0, 85.0, 82.9], "linear_compressibilities_along_x_y_z_per_TPa": [5.38, 5.38, 2.65], "longitudinal_sound_speed_km_per_s": 4.73, "transverse_sound_speed_km_per_s": 2.6, "mean_sound_speed_km_per_s": 2.9, "debye_temperature_K": 331, "minimum_lattice_thermal_conductivity_W_per_m_K": 0.81}, "ground_state": {"method": "r²SCAN", "program": "dft", "energy_above_hull_meV_per_atom": 0, "magnetic_order": "none"}, "run_times": {"this_property": ["r²SCAN relaxation in a fixed cell for the elastic constants, 5 runs (18 atoms, 75 k-points): from 11 s (1 step) to 63 s (7 steps) on 16 vCPUs, summing to 2.8 min."]}}